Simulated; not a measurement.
{"formula": "CsZnSbTe3", "space_group": "Cmcm", "property": "Bader charges", "method": {"name": "r²SCAN+rVV10, with Bader's analysis of the density", "program": "our DFT code", "known_error": "In our tests on over 100 crystals, our DFT code's and VASP's mean charges of an element differed by 0.01 e in the median, and by about 0.3 e at most, in perchlorates, where our DFT code's match a calculation with all the electrons."}, "notes": ["Sites are numbered by element in the order of the structure's list, and are given only where an element's atoms differ by 0.05 e or more.", "A Bader charge is not an oxidation state: in a salt it's usually smaller, and in an alloy it also counts how the atoms share the space.", "Our own script averages the atoms' charges, and gives any maximum of the density on a bond between two like atoms of a non-metal or metalloid to those atoms.", "Electrons between the atoms, as in an electride, count as an atom's unless the density has a maximum there.", "The values leave out spin–orbit coupling."], "caution": "The crystal's structure or ground state is in some doubt; see the notes after the results.", "values": {"mean_charges_e": {"Cs": 0.77, "Zn": 0.54, "Sb": 0.71, "Te": -0.67}, "charges_of_unlike_sites_e": {"Te1": -0.63, "Te2": -0.69}, "mean_basin_volumes_Å3": {"Cs": 38.9, "Zn": 16.5, "Sb": 24.3, "Te": 43.8}}, "structure": {"cell": {"a": 4.399, "b": 16.523, "c": 11.623}, "sites": [["Cs", "4c", 0, 0.2587, 0.25], ["Zn", "4c", 0, 0.5473, 0.25], ["Sb", "4a", 0, 0, 0], ["Te", "4c", 0, 0.9495, 0.25], ["Te", "8f", 0, 0.375, 0.5511]], "relaxed_in": "r²SCAN+rVV10", "starting_structure": "a calculated one, made by putting other elements into a structure from the Materials Project or the Crystallography Open Database and relaxing it with the learned potential PET-OMat"}, "ground_state": {"method": "r²SCAN+rVV10", "program": "our DFT code", "energy_above_hull_meV_per_atom": 0, "magnetic_order": "none"}, "notes_on_the_results": {"notes": ["The remaining notes are on the crystal's structure and ground state.", "The ground state's bands, in r²SCAN+rVV10, touch or overlap only slightly, and that functional can close a real gap."]}, "run_times": {"this_property": ["Our DFT code, r²SCAN+rVV10 single point with Bader charges (12 atoms, 240 k-points): 28 s on 16 vCPUs (Intel Xeon)."]}}